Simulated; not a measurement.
{"formula": "MgZn7Se8", "space_group": "F-43m", "property": "a dopant's or impurity's charge states, levels and formation energy", "of": {"defect": "Sb on Se's site", "site": ["Se", "16e", 0.6251, 0.6251, 0.6251]}, "series": ["Guests on Se's site in MgZn7Se8 (F-43m)", "Sb on Se's site in different crystals"], "results": {"r²SCAN": {"method": {"name": "r²SCAN supercell at one k-point, searched from several starting structures in PBEsol, corrected for its size, and set against HSE06's band edges, with the energies of the states that are stable or nearly so from a larger supercell of 128 atoms", "program": "VASP 6.6.1 for the supercells and the alignment of the band edges, and our DFT code for the host's permittivities, gap in HSE06 and competing phases, with our own scripts for the search, the relaxations and the size correction", "known_error": "As it's run here, 23 levels of single acceptors were 0.20 eV from measured ones on average, or 48% of their mean depth, and mostly too deep. It gave no value for 1 more, which may be the harder ones. The tests of the method as it's run here weren't blind: the calculation, and our rules for which values count, were refined after results on those cases had been seen, though nothing was fitted to them. With earlier builds and no larger supercell, a blind test missed our pass mark on 15 acceptors, whose depths were 0.20 eV from measured ones on average (75% of the mean depth), and mostly too large. Localised holes have come out as much as 0.8 eV too deep, which for Zn in Ga₂O₃ was 108% of the measured depth. Formation energies were checked only for 8 interstitial 3d metals in Si, and were 0.43 eV (16%) from measured ones on average, and mostly too low.", "formation_energies": "They are VASP's, all raised by 0.03 eV, which is our DFT code's difference from it on single points at a charge of −1, each with its own elements. That is because VASP's PAW files here are lighter."}, "values": {"host_band_gap_in_HSE06_eV": 2.5, "stable_charges": [1, 0, -1], "transition_levels": [{"charges": "+1/0", "above_valence_band_eV": null, "below_conduction_band_eV": null}, {"charges": "0/-1", "rests_on": "the carrier's orbital in the distorted cell without it, which avoids self-interaction", "above_valence_band_eV": 1.17, "below_conduction_band_eV": 1.32}], "formation_energy_with_fermi_level_at_valence_band_top_eV": {"+3": 0.88, "+2": 0.69, "+1": 0.65, "0": 1.12, "-1": 2.29}, "formation_energy_with_fermi_level_in_mid_gap_eV": 1.05, "growth_for_these_energies": {"favours_the_defect": "most", "chemical_potentials_from_elements_at_0_K_eV": {"Sb": -0.15, "Se": -1.7}, "in_equilibrium_with": ["the phases into which the crystal would decompose, in its place", "elemental Zn", "solid ZnSb₂ (structure by analogy)", "solid ZnSe from the Materials Project"]}, "unpaired_electrons": {"+1": 2, "0": 1, "-1": 0}}, "bader_charges": {"method": "Bader's partition of r²SCAN's density in our DFT code, on VASP's structures and spins, in units of e. They are usually much smaller than formal charges.", "by_the_cell's_charge": {"+1": {"guest": -0.21, "atom_that_it_replaces": -0.84, "nearest_neighbours": [{"element": "Zn", "count": 4, "mean_charge": 0.71, "in_the_perfect_crystal": 0.84}]}, "−1": {"guest": -0.53, "atom_that_it_replaces": -0.84, "nearest_neighbours": [{"element": "Zn", "count": 4, "mean_charge": 0.66, "in_the_perfect_crystal": 0.84}]}}}, "second_code": {"method": "Our DFT code repeated the stable states in r²SCAN as single points on VASP's structures and spins, with its own PAW files and its own energies of the elements. It then searched each for a lower electronic state, with the spin free and the atoms held. The structures, the band edges, any change in a larger supercell and any hydrogen-like estimate are taken from the first calculation, so those aren't checked. For a localised carrier only the closed shell at its structure was repeated, since its energy is taken from that.", "levels_above_valence_band": {"(0/−1)": {"VASP_eV": 1.17, "dft_eV": 1.16, "difference_as_percent_of_the_gap": -0.6}}, "formation_energy_from_the_elements_in_mid_gap": {"VASP_eV": 2.57, "dft_eV": 2.6, "difference_as_percent": 1.2}, "search_by_charge": {"+1": "It found no state more than 0.05 eV lower.", "−1": "It found no state more than 0.05 eV lower."}}}, "HSE06": {"method": {"name": "HSE06 supercell at one k-point, with the atoms relaxed from where r²SCAN left them after a search in PBEsol, and corrected for its size, with r²SCAN's changes of energy in a larger supercell of 128 atoms", "program": "Our DFT code, after the semilocal runs in VASP 6.6.1, with our own scripts for the search, the relaxations and the size correction", "known_error": "As it's run here, 22 levels of single acceptors were 0.12 eV from measured ones on average, or 29% of their mean depth. It gave no value for 2 more, which may be the harder ones. The tests of the method as it's run here weren't blind: the calculation, and our rules for which values count, were refined after results on those cases had been seen, though nothing was fitted to them. It usually binds a localised hole less deeply than the study in r²SCAN does."}, "values": {"host_band_gap_eV": 2.5, "stable_charges": [2, 1, 0, -1], "transition_levels": [{"charges": "+2/+1", "above_valence_band_eV": 0.15, "below_conduction_band_eV": 2.34}, {"charges": "+1/0", "above_valence_band_eV": 0.41, "below_conduction_band_eV": 2.09}, {"charges": "0/-1", "above_valence_band_eV": 1.11, "below_conduction_band_eV": 1.39}], "capture_of_a_carrier": {"charge_before": 0, "captures": "electron", "zero_phonon_line_eV": 1.39, "relaxation_energy_eV": 0.45, "mean_phonon_energy_meV": 23, "huang_rhys_factor": 19.4, "classical_barrier_to_nonradiative_capture_eV": 0.5, "emission_peak_if_radiative_eV": 0.94, "emission_width_at_300_K_eV": 0.37}}}, "DD-RSH-CAM": {"method": {"name": "DD-RSH-CAM supercell at one k-point, with the atoms relaxed from where r²SCAN left them after a search in PBEsol, and corrected for its size, with r²SCAN's changes of energy in a larger supercell of 128 atoms", "program": "Our DFT code, after the semilocal runs in VASP 6.6.1, with our own scripts for the search, the relaxations and the size correction", "known_error": "As it's run here, 20 levels of single acceptors were 0.53 eV from measured ones on average, or 122% of their mean depth, and mostly too deep. We count that as a miss. It gave no value for 4 more, which may be the harder ones. The tests of the method as it's run here weren't blind: the calculation, and our rules for which values count, were refined after results on those cases had been seen, though nothing was fitted to them. Localised holes have come out over 1 eV too deep, which for Li in MgO is over 150% of the measured depth."}, "values": {"host_band_gap_eV": 3.2, "stable_charges": [3, 2, 1, 0, -1], "transition_levels": [{"charges": "+3/+2", "above_valence_band_eV": 0.32, "below_conduction_band_eV": 2.88}, {"charges": "+2/+1", "above_valence_band_eV": 0.45, "below_conduction_band_eV": 2.75}, {"charges": "+1/0", "above_valence_band_eV": 0.74, "below_conduction_band_eV": 2.46}, {"charges": "0/-1", "above_valence_band_eV": 1.47, "below_conduction_band_eV": 1.73}], "capture_of_a_carrier": {"charge_before": 0, "captures": "electron", "zero_phonon_line_eV": 1.73, "relaxation_energy_eV": 0.45, "mean_phonon_energy_meV": 23, "huang_rhys_factor": 19.4, "classical_barrier_to_nonradiative_capture_eV": 0.91, "emission_peak_if_radiative_eV": 1.28, "emission_width_at_300_K_eV": 0.37}}}}, "agreement": "The functionals r²SCAN, HSE06 and DD-RSH-CAM agree that this defect can turn positive (a donor level) or negative (an acceptor level), but not on its charges: in r²SCAN it is stable at a charge of +1, 0 and −1; in HSE06 at +2, +1, 0 and −1; in DD-RSH-CAM at +3, +2, +1, 0 and −1. A level counts here however deep it is, and needn't dope the crystal. Of the levels that can be compared, (+2/+1) differs most: HSE06 and DD-RSH-CAM put it 6% and 14% of the way up their gaps, and differ by 8% of the gap. Levels that aren't settled in r²SCAN are left out of this comparison, and may differ more. These results aren't independent: the hybrids start from r²SCAN's structures and spins, or from each other's, and try no other charge, and r²SCAN takes HSE06's band edges.", "formation_energy_from_the_elements_in_mid_gap": {"about": "The guest comes from its element at 0 K, and any atom that it replaces returns to its own, so no compound limits their chemical potentials. The Fermi level is in the middle of HSE06's gap, and each method has its own lowest charge there. The elements have r²SCAN's structures and magnetic orders in each method, but for weak moments and moves worth under 0.05 eV, and any change that r²SCAN found in a larger supercell is added in each. Unless it's noted otherwise, the r²SCAN and rev-vdW-DF2 values are VASP's, shifted by our DFT code's difference from it on single points in r²SCAN. The HSE06 value comes from the same code and supercells as its levels, with no dispersion forces. The rev-vdW-DF2 value comes from single points in VASP on r²SCAN's structures and spins, at each charge within 0.5 eV of the lowest in r²SCAN. HSE06's and rev-vdW-DF2's formation energies haven't been checked against measurements.", "r²SCAN": {"program": "VASP, shifted towards our DFT code", "charge": -1, "energy_eV": 2.6}, "HSE06": {"program": "our DFT code", "charge": -1, "energy_eV": 2.75, "by_charge_with_fermi_level_at_valence_band_top_eV": {"+2": 2.33, "+1": 2.49, "0": 2.89, "−1": 4.0}}, "rev-vdW-DF2": {"program": "VASP, shifted towards our DFT code", "charge": -1, "energy_eV": 2.53}, "agreement": {"on_the_sign": "they agree", "spread_eV": 0.22, "spread_as_percent_of_the_mean_size": 8}}, "explaining_quantities": {"about": "These are for the first supercell, and the charges that came out stable, except those whose energy is only an estimate. Each functional relaxes from the last one's structure, and stops once it's predicted to gain under 8 meV more (16 in r²SCAN, after its first step), so distances may be a few hundredths of an Å off its own minimum, or still the last one's. One k-point can split bonds that should be equal, by as much as 6% for a soft centre in a narrow gap, and so a splitting of that size doesn't show a real distortion. A guest's move off its site may be false too. Orbitals are Kohn–Sham ones at the supercell's one k-point, which misses the band edges, and count from that functional's own valence-band top with no correction for the cell's charge, so they aren't transition levels. The nearest atoms needn't all be bonded.", "host_band_edges_on_r²SCAN's_structure_with_the_mean_potentials_aligned": {"r²SCAN": {"valence_band_top_eV": 0.0, "conduction_band_bottom_eV": 1.95}, "HSE06": {"valence_band_top_eV": -0.34, "conduction_band_bottom_eV": 2.16}}, "host_static_permittivity_in_r²SCAN_principal_values": [9.2, 9.2, 9.2], "r²SCAN": {"moments_and_shares": "within VASP's atomic spheres", "nearest_atoms_of_the_replaced_atom_Å": {"Zn": [2.47, 2.47, 2.47, 2.47]}, "by_charge": {"+1": {"nearest_atoms_Å": {"Zn": [2.57, 2.71, 2.71, 2.71]}, "guest_off_its_site_Å": 0.06, "largest_move_of_a_host_atom_Å": 0.22, "the_cell's_moment_μB": 2, "moment_on_the_guest_μB": 0.44, "highest_filled_orbital": {"eV": 0.0, "percent_on_the_guest": 13}, "lowest_empty_orbital": {"eV": 0.56, "percent_on_the_guest": 31}}, "0": {"nearest_atoms_Å": {"Zn": [2.54, 2.56, 2.57, 2.7]}, "guest_off_its_site_Å": 0.03, "largest_move_of_a_host_atom_Å": 0.2, "percent_of_the_trapped_carrier_on_the_guest": 33}, "-1": {"nearest_atoms_Å": {"Zn": [2.51, 2.51, 2.52, 2.52]}, "guest_off_its_site_Å": 0.01, "largest_move_of_a_host_atom_Å": 0.07, "the_cell's_moment_μB": 0, "highest_filled_orbital": {"eV": 0.52, "percent_on_the_guest": 25}, "lowest_empty_orbital": {"eV": 2.92, "percent_on_the_guest": 1}}}}, "HSE06": {"moments_and_shares": "Hirshfeld's and Voronoi's, in our DFT code", "nearest_atoms_of_the_replaced_atom_Å": {"Zn": [2.47, 2.47, 2.47, 2.47]}, "by_charge": {"+2": {"nearest_atoms_Å": {"Zn": [2.62, 2.69, 2.82], "Se": [2.68]}, "guest_off_its_site_Å": 0.75, "largest_move_of_a_host_atom_Å": 0.69, "the_cell's_moment_μB": 1, "moment_on_the_guest_μB": 0.52, "highest_filled_orbital": {"eV": 0.01, "percent_on_the_guest": 34}, "lowest_empty_orbital": {"eV": 1.17, "percent_on_the_guest": 44}}, "+1": {"nearest_atoms_Å": {"Zn": [2.58, 2.76, 2.76, 2.77]}, "guest_off_its_site_Å": 0.07, "largest_move_of_a_host_atom_Å": 0.28, "the_cell's_moment_μB": 2, "moment_on_the_guest_μB": 0.95, "highest_filled_orbital": {"eV": -0.01, "percent_on_the_guest": 18}, "lowest_empty_orbital": {"eV": 1.1, "percent_on_the_guest": 40}}, "0": {"nearest_atoms_Å": {"Zn": [2.56, 2.57, 2.58, 2.76]}, "guest_off_its_site_Å": 0.07, "largest_move_of_a_host_atom_Å": 0.22, "the_cell's_moment_μB": 1, "moment_on_the_guest_μB": 0.46, "highest_filled_orbital": {"eV": 0.4, "percent_on_the_guest": 29}, "lowest_empty_orbital": {"eV": 1.32, "percent_on_the_guest": 39}}, "-1": {"nearest_atoms_Å": {"Zn": [2.52, 2.52, 2.52, 2.53]}, "guest_off_its_site_Å": 0.01, "largest_move_of_a_host_atom_Å": 0.06, "the_cell's_moment_μB": 0, "highest_filled_orbital": {"eV": 0.64, "percent_on_the_guest": 30}, "lowest_empty_orbital": {"eV": 3.48, "percent_on_the_guest": 1}}}}, "DD-RSH-CAM": {"moments_and_shares": "Hirshfeld's and Voronoi's, in our DFT code", "nearest_atoms_of_the_replaced_atom_Å": {"Zn": [2.47, 2.47, 2.47, 2.47]}, "by_charge": {"+3": {"nearest_atoms_Å": {"Se": [2.65, 2.7], "Zn": [2.73, 2.81, 3.1]}, "guest_off_its_site_Å": 1.25, "largest_move_of_a_host_atom_Å": 0.77, "the_cell's_moment_μB": 0, "highest_filled_orbital": {"eV": 0.14, "percent_on_the_guest": 40}, "lowest_empty_orbital": {"eV": 2.54, "percent_on_the_guest": 36}}, "+2": {"nearest_atoms_Å": {"Zn": [2.65, 2.72, 2.85], "Se": [2.68]}, "guest_off_its_site_Å": 0.75, "largest_move_of_a_host_atom_Å": 0.72, "the_cell's_moment_μB": 1, "moment_on_the_guest_μB": 0.54, "highest_filled_orbital": {"eV": 0.14, "percent_on_the_guest": 38}, "lowest_empty_orbital": {"eV": 1.69, "percent_on_the_guest": 46}}, "+1": {"nearest_atoms_Å": {"Zn": [2.6, 2.8, 2.8, 2.8]}, "guest_off_its_site_Å": 0.08, "largest_move_of_a_host_atom_Å": 0.31, "the_cell's_moment_μB": 2, "moment_on_the_guest_μB": 1.03, "highest_filled_orbital": {"eV": 0.11, "percent_on_the_guest": 40}, "lowest_empty_orbital": {"eV": 1.65, "percent_on_the_guest": 44}}, "0": {"nearest_atoms_Å": {"Zn": [2.56, 2.58, 2.59, 2.77]}, "guest_off_its_site_Å": 0.08, "largest_move_of_a_host_atom_Å": 0.23, "the_cell's_moment_μB": 1, "moment_on_the_guest_μB": 0.49, "highest_filled_orbital": {"eV": 0.51, "percent_on_the_guest": 33}, "lowest_empty_orbital": {"eV": 1.85, "percent_on_the_guest": 41}}, "-1": {"nearest_atoms_Å": {"Zn": [2.53, 2.53, 2.53, 2.53]}, "guest_off_its_site_Å": 0.01, "largest_move_of_a_host_atom_Å": 0.06, "the_cell's_moment_μB": 0, "highest_filled_orbital": {"eV": 0.76, "percent_on_the_guest": 33}, "lowest_empty_orbital": {"eV": 4.17, "percent_on_the_guest": 1}}}}}, "structure": {"host": {"relaxed_in": "r²SCAN", "relaxed_by": "our DFT code", "cell": {"a": 11.404}, "sites": [["Mg", "4a", 0, 0, 0], ["Zn", "4b", 0.5, 0.5, 0.5], ["Zn", "24g", 0.0001, 0.25, 0.25], ["Se", "16e", 0.128, 0.128, 0.128], ["Se", "16e", 0.6251, 0.6251, 0.6251]], "starting_structure": "an ordered model of a disordered alloy, made by putting other elements into a structure from the Materials Project or the Crystallography Open Database and relaxing it with the learned potential PET-OMat"}, "defect_in_r²SCAN": {"supercell_vectors_Å": [[0.0, 11.404, 0.0], [-11.404, 0.0, 0.0], [0.0, 0.0, 11.404]], "the_16_nearest_atoms_from_the_guest_by_charge_Å": {"+1": [["Zn", 1.47, 1.47, -1.5], ["Zn", 1.47, -1.61, 1.6], ["Zn", -1.61, 1.47, 1.61], ["Zn", -1.6, -1.61, -1.48], ["Se", 2.86, 2.86, 0.0], ["Se", 2.83, -0.02, 2.89], ["Se", -0.02, 2.83, 2.89], ["Se", -0.02, -2.89, -2.83], ["Se", -2.89, -0.02, -2.83], ["Se", 2.79, -2.93, 0.05], ["Se", -2.94, 2.79, 0.05], ["Se", 0.01, 2.83, -2.9], ["Se", 2.83, 0.01, -2.9], ["Se", -2.93, -2.93, 0.06], ["Se", -0.03, -2.98, 2.9], ["Se", -2.98, -0.02, 2.9]], "0": [["Zn", 1.45, 1.5, -1.45], ["Zn", 1.45, -1.43, 1.55], ["Zn", -1.59, -1.42, -1.44], ["Zn", -1.59, 1.53, 1.56], ["Se", -0.04, -2.83, -2.82], ["Se", 2.81, -2.86, 0.07], ["Se", 2.82, 0.07, -2.9], ["Se", -0.01, 2.87, 2.87], ["Se", -2.93, 2.85, 0.03], ["Se", 2.88, 2.91, 0.0], ["Se", 0.03, -2.91, 2.88], ["Se", 0.03, 2.88, -2.91], ["Se", -2.92, -2.88, 0.02], ["Se", 2.89, 0.02, 2.93], ["Se", -2.95, 0.02, 2.87], ["Se", -2.93, 0.03, -2.9]], "-1": [["Zn", -1.45, -1.44, -1.46], ["Zn", 1.46, -1.46, 1.44], ["Zn", -1.46, 1.46, 1.44], ["Zn", 1.45, 1.45, -1.46], ["Se", -2.89, -2.88, -0.02], ["Se", 0.05, -2.93, 2.85], ["Se", -2.93, 0.06, 2.85], ["Se", 2.89, 2.89, -0.02], ["Se", 2.89, -0.02, 2.89], ["Se", -0.02, 2.89, 2.89], ["Se", -0.01, -2.89, -2.89], ["Se", 2.85, 0.05, -2.94], ["Se", 2.86, -2.93, 0.03], ["Se", -2.9, -0.01, -2.89], ["Se", 0.04, 2.86, -2.94], ["Se", -2.93, 2.87, 0.04]]}}}, "notes": {"on all the methods": ["Charges from +3 to −1 were calculated, in a supercell of 64 atoms whose images lie 11.4 Å apart. There, at one mean-value k-point, away from Γ, VASP relaxed 105 defect structures with PBEsol, and then, with r²SCAN, the best at each charge that the defect held. A relaxation stops, often at its first step in the second functional, once it is predicted to gain under 4 meV more in the first or 8 meV in the second (16 after its first step), and that gain is counted. One that runs out of steps may have up to 50 meV left. The size correction (after Kumagai and Oba) uses a static permittivity of 9.2. Of the structures in PBEsol, 36 began from random distortions on the reported site, at charges of +3, +2, +1, 0 and −1. Where PBEsol left other forms near the best there, the lowest few were relaxed in r²SCAN too. Last, eight in PBEsol began from the best structure of a nearby charge. That stage found no clearly lower state that is counted. Each of two sites of Se had its own search through the charges. The numbers here are for the site Se2, on which the defect costs least in r²SCAN, to within 0.05 eV, at a charge of 0.", "The levels on the other site are only for information, and are from r²SCAN's energies in the first supercell, counted from HSE06's valence-band top. On Se1 it costs 0.46 eV more in mid-gap, and has (+3/+2) at 0.05 eV; (+2/+1) at 0.22 eV; (+1/0) at 0.57 eV; (0/−1) at 1.31 eV.", "Only the nearest neighbours are listed, so longer bonds may be left out.", "An element's sites are numbered in the order in which the structure lists them.", "Every value leaves out spin–orbit coupling, which in r²SCAN narrows the host's gap by 0.12 eV (6%).", "The host was relaxed with its symmetry kept. On a coarser k-mesh that both codes took, VASP's gap with the supercell's PAW files differs from our DFT code's in HSE06 by −0.019 eV (−0.7%), and in DD-RSH-CAM by −0.023 eV (−0.7%).", "DD-RSH-CAM's share of exact exchange comes from the electronic permittivity in r²SCAN, and wasn't made self-consistent. Fitted to the screening in the random-phase approximation on r²SCAN's bands, its inverse range is 1.22 Å⁻¹.", "The search can still miss a lower structure. In 91 settled defects of a random sample, twelve further random starting structures at each charge that they held lowered the least energy at some Fermi level by over 0.1 eV in 11, in r²SCAN's first supercell. The median of those falls was 0.4 eV (17% of the gap), and the largest 1.9 eV. Counting unstable charges too, 27 of 424 states fell by over 0.1 eV. This record's values include no such further random structures.", "To scale any error here, 0.1 eV is 4% of this crystal's gap in HSE06. The tests and other runs of ours that the methods' notes cite mostly used earlier builds of the programs."], "on r²SCAN": ["Aligned by the mean electrostatic potential, HSE06's valence-band top lies 0.34 eV below r²SCAN's, and its conduction-band bottom 0.20 eV above r²SCAN's, whose gap is 1.95 eV with the supercell's settings. Unless it is said below, a deep level stays put while those edges move, so its depth changes by that edge's shift.", "With r²SCAN, VASP also relaxed the states that are stable or nearly so in a larger supercell, of 128 atoms whose images lie 16.1 Å apart, and corrected them likewise. That changed their energies by +0.24 eV at +3, +0.17 eV at +2, +0.12 eV at +1, +0.04 eV at 0, −0.02 eV at 0 with the hole trapped and +0.04 eV at −1. The results include those changes, while the structures are the first cell's. Any other charge takes the change of the nearest one that was repeated without a trapped carrier. Counting from the valence-band top, the first cell alone gave (+2/+1) at 0.00 eV; (+1/0) unsettled at 0.60 eV; (0/−1) at 1.11 eV.", "The level (+1/0) isn't settled, since if the localised hole comes out too deep, it comes out too near the valence band. The crossing (+1/−1) doesn't depend on that, and lies 0.82 eV above the valence-band top. At the level (0/−1) the hole is localised on a single Sb (one with 4 Zn neighbours), though it is at the point of spreading. Its energy is taken from the orbital that it empties, in the distorted cell with that orbital filled, since r²SCAN would spread it out, and moves with the valence-band top from r²SCAN to HSE06.", "At a charge of −1, it has 4 Zn at 2.51 Å, where Se had 4 Zn at 2.47 Å. At a charge of +1, with two unpaired electrons and 37% of the atoms' spin on one Sb, it has 4 Zn at 2.57 to 2.71 Å, where Se had 4 Zn at 2.47 Å. At a charge of 0 the defect has the localised hole. 33% of its orbital is on one Sb, with 13% on one Zn and 13% in all on two Se nearby. The Sb's 4 bonds to Zn, of 2.51 Å, lengthen by between 0.03 and 0.19 Å.", "At a charge of +3 it or the atoms near it can rearrange, but the best such structure that was found misses being stable by 0.23 eV where it comes nearest: it has 3 Zn at 2.68 to 3.05 Å and 2 Se at 2.69 to 2.77 Å, where Se had 4 Zn at 2.47 Å (of which 1 Zn is now 4.23 Å away), and lies 1.2 Å off the site, and 3 Zn atoms have moved 0.6 to 0.7 Å away from the defect's site.", "These energies put the crystal 8 meV per atom above its competing phases of other formulas, which is within the functional's error, so it is taken as level with them, which narrows the chemical potentials' range or fixes them.", "The following capture's numbers are only for information, and aren't settled, since the carrier is loosely trapped, and in an earlier test in GaN such a one's emission came out 0.8 eV too low, or 23% of its gap. At a charge of 0 the defect can capture an electron from the conduction-band bottom, which frees 1.32 eV. The atoms then move, by 2.6 amu^½ Å in mass-weighted distance, and give 0.39 eV to phonons, so the emission peaks at 0.93 eV. That relaxation includes its change of +0.08 eV from the first supercell to the larger one in r²SCAN. Of the first supercell's 0.31 eV, 0.08 eV is the correction for the cell's size, mostly for the ions' polarisation beyond it. The motion and its forces are only those within the cell. By the forces that set off that motion, the phonons' mean energy is 24 meV, and so the Huang–Rhys factor is 17. That makes the band 0.23 eV wide at half its height in the cold, and 0.35 eV at 300 K. The two states' parabolas cross 0.55 eV up, which is the classical barrier to capture without light. Any error in HSE06's gap passes into these energies.", "These numbers aren't settled, and are only for information. Counted from the valence-band top, the runs put the level (+1/0) at 0.47 eV.", "With the Fermi level less than 0.20 eV below the conduction-band bottom its energy is below zero, so it would form until it had pushed the Fermi level back.", "The size correction reaches 1.5 eV in the first supercell, so the energy at a charge of +3 is less sure. In GaN, two holes that spread as far over their neighbours as this one still came out about 0.2 eV too deep, or 6% of its gap, in the larger supercell. HSE06 often makes so wide a gap too narrow, by a few tenths of an eV or, in the widest, by over 2 eV, so levels may lie further from one edge or both than is given, and one just inside the true gap may be missed. The edges' error also passes into the formation energies of charged states, and of those with a shallow or localised carrier.", "The chemical potentials rest on energies at 0 K in r²SCAN, by our DFT code, of the elements, the host and any competing phases, each relaxed within its symmetry and searched for lower magnetic states in small cells. Those phases were picked from lists of known and predicted crystals by earlier calculations and learned potentials' estimates, so one may have been missed. Unmeasured cells that seem to be only the host with a little of the guest weren't counted."], "on HSE06": ["Our DFT code then relaxed the perfect cell and seven of the defect's structures in HSE06, on the same lattice. The perfect cell's atoms hardly moved. The valence-band top and the gap of 2.50 eV are HSE06's by our DFT code for the crystal's own cell, whose atoms were relaxed likewise, but on a k-mesh and with its symmetry kept. That hardly changed the gap.", "At each structure's end our DFT code searched for a lower electronic state, with the net spin free. The atoms were held in that search, so it can miss a state that is lower only once they have moved. For the states that count it found none more than 0.03 eV lower.", "With r²SCAN, VASP also relaxed the states that are stable or nearly so in a larger supercell, of 128 atoms whose images lie 16.1 Å apart, and corrected them likewise. That changed their energies by +0.24 eV at +3, +0.17 eV at +2, +0.12 eV at +1, −0.02 eV at 0 and +0.04 eV at −1. HSE06 wasn't run in that cell, and its energies at those charges are given the same changes. Any other charge takes the change of the nearest one that was repeated without a trapped carrier. Where its own hole is spread and not trapped, that state takes the change of the one without it.", "As the Fermi level rises through the gap, the defect's charge goes from +2 to +1, then 0, then −1. (+2/+1) lies 0.15 eV above the valence-band top and 2.34 eV below the conduction-band bottom. (+1/0) lies 0.41 eV above the valence-band top and 2.09 eV below the conduction-band bottom. (0/−1) lies 1.11 eV above the valence-band top and 1.39 eV below the conduction-band bottom.", "Counting from the valence-band top, the study from r²SCAN's energies, in the same gap, has (+1/0) unsettled at 0.47 eV; (0/−1) at 1.17 eV. That study's energy at a charge of 0 isn't plain r²SCAN's, whose self-interaction tends to spread a carrier. The trapped hole's energy is taken from its orbital, as calculated in the same structure without that carrier.", "At a charge of −1, it has 4 Zn at 2.52 Å, where Se had 4 Zn at 2.47 Å. At a charge of 0, with one unpaired electron and 46% of the atoms' spin on one Sb, it has 4 Zn at 2.56 to 2.76 Å, where Se had 4 Zn at 2.47 Å. At a charge of +1, with two unpaired electrons and 48% of the atoms' spin on one Sb, it has 4 Zn at 2.58 to 2.77 Å, where Se had 4 Zn at 2.47 Å. At a charge of +2, with one unpaired electron and 52% of the atoms' spin on one Sb, it has 3 Zn at 2.62 to 2.82 Å and 1 Se at 2.68 Å, where Se had 4 Zn at 2.47 Å (of which 1 Zn is now 3.72 Å away), and lies 0.7 Å off the site.", "At a charge of +3 it can rearrange, but the best such structure that was found misses being stable by 0.02 eV where it comes nearest: it has 2 Se at 2.66 to 2.71 Å and 3 Zn at 2.70 to 3.10 Å, where Se had 4 Zn at 2.47 Å (of which 1 Zn is now 4.23 Å away), and lies 1.2 Å off the site, and 2 Zn atoms have moved 0.7 Å away from the defect's site.", "The defect's own relaxation in HSE06 gained 0.04 eV at +3, 0.03 eV at +2, 0.03 eV at +1, 0.01 eV at 0 and 0.01 eV at −1. With self-interaction taken out, the study in r²SCAN traps a hole 1.17 eV from the valence-band top, at a charge of 0. Methods can differ by half an eV or more on such a carrier, even on one structure.", "At a charge of 0 the defect can capture an electron from the conduction-band bottom, which frees 1.39 eV. The atoms then move, by 2.8 amu^½ Å in mass-weighted distance, and give 0.45 eV to phonons, so the emission peaks at 0.94 eV. Of that relaxation, 0.09 eV is the correction for the cell's size, mostly for the ions' polarisation beyond it. The motion and its forces are only those within the cell. By the forces that set off that motion, the phonons' mean energy is 23 meV, and so the Huang–Rhys factor is 19. That makes the band 0.24 eV wide at half its height in the cold, and 0.37 eV at 300 K. The two states' parabolas cross 0.50 eV up, which is the classical barrier to capture without light. Any error in HSE06's gap passes into these energies. Stiff modes rule the phonons' mean energy, so the Huang–Rhys factor is a lower bound. This hybrid's light, as it's calculated here, wasn't checked against measurement.", "That near the valence-band top, and at so high a charge, (+2/+1) may not lie in the gap at all, given the error of the correction for the cell's size.", "HSE06 often makes so wide a gap too narrow, by a few tenths of an eV or, in the widest, by over 2 eV, so levels may lie further from one edge or both than is given, and one just inside the true gap may be missed."], "on DD-RSH-CAM": ["Our DFT code then relaxed the perfect cell and seven of the defect's structures in DD-RSH-CAM, on the same lattice. The perfect cell's atoms moved by up to 0.01 Å, which gained 0.02 eV, and the defect's structures were given the same moves beforehand. The valence-band top and the gap of 3.20 eV are DD-RSH-CAM's by our DFT code for the crystal's own cell, whose atoms were relaxed likewise, but on a k-mesh and with its symmetry kept. That hardly changed the gap. DD-RSH-CAM's share of exact exchange falls from 100% at short range to 16% at long range, which is the inverse of the crystal's electronic permittivity, and is half way between at 0.4 Å.", "At each structure's end our DFT code searched for a lower electronic state, with the net spin free. The atoms were held in that search, so it can miss a state that is lower only once they have moved. For the states that count it found none more than 0.03 eV lower.", "With r²SCAN, VASP also relaxed the states that are stable or nearly so in a larger supercell, of 128 atoms whose images lie 16.1 Å apart, and corrected them likewise. That changed their energies by +0.24 eV at +3, +0.17 eV at +2, +0.12 eV at +1, −0.02 eV at 0 and +0.04 eV at −1. DD-RSH-CAM wasn't run in that cell, and its energies at those charges are given the same changes. Any other charge takes the change of the nearest one that was repeated without a trapped carrier. Where its own hole is spread and not trapped, that state takes the change of the one without it.", "As the Fermi level rises through the gap, the defect's charge goes from +3 to +2, then +1, then 0, then −1. (+3/+2) lies 0.32 eV above the valence-band top and 2.88 eV below the conduction-band bottom. (+2/+1) lies 0.45 eV above the valence-band top and 2.75 eV below the conduction-band bottom. (+1/0) lies 0.74 eV above the valence-band top and 2.46 eV below the conduction-band bottom. (0/−1) lies 1.47 eV above the valence-band top and 1.73 eV below the conduction-band bottom.", "Counting from the valence-band top, the study from r²SCAN's energies, in HSE06's gap of 2.5 eV, has (+1/0) unsettled at 0.47 eV; (0/−1) at 1.17 eV. That puts (0/−1) 1.32 eV below HSE06's conduction-band bottom. That study's energy at a charge of 0 isn't plain r²SCAN's, whose self-interaction tends to spread a carrier. The trapped hole's energy is taken from its orbital, as calculated in the same structure without that carrier.", "At a charge of −1, it has 4 Zn at 2.53 Å, where Se had 4 Zn at 2.47 Å. At a charge of 0, with one unpaired electron and 49% of the atoms' spin on one Sb, it has 4 Zn at 2.56 to 2.77 Å, where Se had 4 Zn at 2.47 Å. At a charge of +1, with two unpaired electrons and 52% of the atoms' spin on one Sb, it has 4 Zn at 2.60 to 2.80 Å, where Se had 4 Zn at 2.47 Å. At a charge of +2, with one unpaired electron and 55% of the atoms' spin on one Sb, it has 3 Zn at 2.65 to 2.85 Å and 1 Se at 2.68 Å, where Se had 4 Zn at 2.47 Å (of which 1 Zn is now 3.69 Å away), and lies 0.8 Å off the site, and one Zn atom has moved 0.7 Å away from the defect's site. At a charge of +3, it has 2 Se at 2.65 to 2.70 Å and 3 Zn at 2.73 to 3.10 Å, where Se had 4 Zn at 2.47 Å (of which 1 Zn is now 4.21 Å away), and lies 1.2 Å off the site, and 2 Zn atoms have moved 0.7 to 0.8 Å away from the defect's site.", "The defect's own relaxation in DD-RSH-CAM gained 0.06 eV at +3, 0.06 eV at +2, 0.06 eV at +1, 0.03 eV at 0 and 0.01 eV at −1. With self-interaction taken out, the study in r²SCAN traps a hole 1.17 eV from the valence-band top, at a charge of 0. Methods can differ by half an eV or more on such a carrier, even on one structure.", "At a charge of 0 the defect can capture an electron from the conduction-band bottom, which frees 1.73 eV. The atoms then move, by 3.0 amu^½ Å in mass-weighted distance, and give 0.45 eV to phonons, so the emission peaks at 1.28 eV. Of that relaxation, 0.09 eV is the correction for the cell's size, mostly for the ions' polarisation beyond it. The motion and its forces are only those within the cell. By the forces that set off that motion, the phonons' mean energy is 23 meV, and so the Huang–Rhys factor is 19. That makes the band 0.24 eV wide at half its height in the cold, and 0.37 eV at 300 K. The two states' parabolas cross 0.91 eV up, which is the classical barrier to capture without light. Any error in DD-RSH-CAM's gap passes into these energies. Stiff modes rule the phonons' mean energy, so the Huang–Rhys factor is a lower bound. This hybrid's light, as it's calculated here, wasn't checked against measurement.", "The charge +2 is stable by only 0.07 eV, which is within this method's error, so it may not be stable at all."]}, "run_times": ["HSE06 single point, with a search for lower states, in our DFT code, 2 runs (64 atoms): 235 to 270 s each on 8 vCPUs (AMD EPYC, Intel Xeon).", "HSE06 relaxation, with a search for lower states, in our DFT code, 8 runs (64 atoms): 91 to 1,289 s each on 8 vCPUs (AMD EPYC, Intel Xeon).", "HSE06 band edges of the host in our DFT code (16 atoms): 20 s on 16 vCPUs (AMD EPYC).", "HSE06 relaxation of the host's own cell in our DFT code (16 atoms): 105 s on 8 vCPUs (Intel Xeon).", "HSE06 band edges of the host in our DFT code (16 atoms): 64 s on 8 vCPUs (AMD EPYC).", "DD-RSH-CAM single point, with a search for lower states, in our DFT code, 2 runs (64 atoms): 172 to 280 s each on 8 vCPUs (AMD EPYC, Intel Xeon).", "DD-RSH-CAM relaxation, with a search for lower states, in our DFT code, 8 runs (64 atoms): 210 to 2,553 s each on 8 vCPUs (AMD EPYC, Intel Xeon).", "DD-RSH-CAM band edges of the host in our DFT code (16 atoms): 48 s on 16 vCPUs (AMD EPYC).", "DD-RSH-CAM relaxation of the host's own cell in our DFT code (16 atoms): 224 s on 8 vCPUs (Intel Xeon).", "DD-RSH-CAM band edges of the host in our DFT code (16 atoms): 260 s on 8 vCPUs (Intel Xeon).", "HSE06 single point of a reference in our DFT code, 2 runs (2 to 3 atoms): 17 to 18 s each on 8 vCPUs (AMD EPYC).", "r²SCAN single point, with a search for lower states, in our DFT code, 4 runs (64 atoms): 55 to 360 s each on 8 vCPUs (AMD EPYC, Intel Xeon).", "r²SCAN single point of a reference in our DFT code, 2 runs (2 to 3 atoms): 3 to 7 s each on 8 vCPUs (AMD EPYC)."]}